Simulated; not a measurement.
{"formula": "KCuPu2S4", "space_group": "Cmcm", "property": "effective masses", "method": {"name": "r²SCAN without spin–orbit coupling or phonons, as the bare bands' conductivity masses, averaged over each edge's carriers at 300 K", "program": "The DFT code and BoltzTraP2 26.3.1", "known_error": "We have no test on magnets or on f bands, whose masses depend strongly on the functional."}, "notes": ["A carrier's mass is the harmonic mean over directions.", "The distance to the next band is the least at one k-point, among the states within 0.1 eV of the edge.", "The moments are held in their order, which a real crystal may have lost at 300 K. Another order, even of nearly the same energy, can halve or double a heavy mass.", "Values are capped at 50 mₑ. A heavier mass is only rough, and the interpolation's noise can make it far too light.", "In reality an actinide's 5f bands are much changed by spin–orbit coupling and by correlation, which are left out, so the figures for any edge that is made of them are only a rough guide.", "The remaining notes are on the crystal's structure and ground state.", "A partly filled 5f shell has several states in r²SCAN, and a calculation can end in one that is up to 0.1 eV per atom above the lowest, with another gap and another ranking of the magnetic orders.", "r²SCAN puts the filled 5f levels of plutonium too high and the empty ones too low, so the real gap may be much wider than r²SCAN's.", "r²SCAN can choose the wrong magnetic order, or give one to a crystal that really has none."], "caution": "Some of these results are doubtful; see the notes after them.", "structure": {"cell": {"a": 4.019, "b": 13.859, "c": 13.773}, "sites": [["K", "4c", 0, 0.1081, 0.25], ["Cu", "4c", 0, 0.8375, 0.25], ["Pu", "8f", 0, 0.3672, 0.0602], ["S", "4a", 0, 0, 0], ["S", "4c", 0, 0.4299, 0.25], ["S", "8f", 0, 0.2602, 0.6137]], "relaxed_in": "r²SCAN", "starting_structure": "a calculated one from the Alexandria database"}, "values": {"electron_mass_mₑ": 3.0, "electron_masses_by_direction_mₑ": {"along a": 1.2, "along c": 11, "along b": 13}, "electron_density_of_states_mass_mₑ": 3.8, "effective_density_of_conduction_states_at_300_K_per_cm3": 1.9e+20, "distance_to_the_next_conduction_band_of_its_spin_eV": 0.0, "hole_mass_mₑ": 2.4, "hole_masses_by_direction_mₑ": {"along c": 1.5, "along a": 1.8, "along b": "over 50"}, "hole_density_of_states_mass_mₑ": 2.4, "effective_density_of_valence_states_at_300_K_per_cm3": 9.5e+19, "distance_to_the_next_valence_band_of_its_spin_eV": 0.02}, "ground_state": {"method": "r²SCAN", "program": "dft", "energy_above_hull_meV_per_atom": 0, "magnetic_order": "antiferromagnetic"}, "notes_on_the_results": {"notes": ["Holes: 1.51 mₑ along c, 1.82 along a and 65 along b, with a harmonic mean of 2.44. Their density-of-states mass, with all bands and valleys, is 2.42 mₑ. At the edge's own wavevector, the next band of its spin lies 0.15 eV lower. Among the states within 0.1 eV of the edge, that vertical distance falls to about 0.02 eV.", "The gap of these bands, 0.44 eV, is well under HSE06's, 1.45, so their edges may be other states than the real ones, or have other shapes.", "The magnetic cell is twice as large as the crystal's primitive cell. That folds the bands, so the next band can be the same one, brought from another wavevector.", "The remaining notes are on the crystal's structure and ground state.", "The ground state's moments on plutonium are the spins alone, without the orbital moments that spin–orbit coupling brings. The real moments on plutonium, and their order, may be quite different, or they may vanish.", "The ground state's band edges weren't searched for again with spin–orbit coupling, so its gap with that may be too wide."]}, "run_times": {"this_property": ["r²SCAN single point with band energies, 8 runs (32 atoms, 48 k-points, spin-polarised): from 2.3 min (bands at 1 k-point) to 9.6 min (bands at 163 k-points) on 16 vCPUs, summing to 49 min.", "BoltzTraP2, band interpolation and Boltzmann transport (32 atoms, 36 bands, 284 irreducible k-points): 5 s on 4 vCPUs (AMD EPYC).", "Together these used 13 vCPU-hours."]}}